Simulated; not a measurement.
{"formula": "C22H24CuN14O6", "space_group": "P-1", "property": "magnetic ordering temperature, exchange couplings and magnons", "method": {"name": "r²SCAN+rVV10 fit to collinear orders' energies, with a classical Monte Carlo", "program": "The DFT code and UppASD 6.0.2", "known_error": "Our tests had too few crystals with such spins to give its error."}, "notes": ["These values belong to the calculated collinear order, which may well not be the real one, and another order would have others.", "The couplings are from the energies of collinear orders, with the relaxed crystal held. 12 runs were made, in cells of up to 134 atoms. The k-meshes have 8 to 12 points.", "The Curie–Weiss temperature is much rougher than an ordering temperature, and can have the wrong sign where couplings compete.", "With the same couplings, quantum spins S would have mean-field and Curie–Weiss temperatures (S + 1)/S times as large as these classical ones.", "The remaining notes are on the crystal's structure and ground state.", "r²SCAN binds monovalent Cu in oxides too weakly against divalent Cu and the metal, by about 0.1 eV for each Cu atom in our test against measurement. So it makes Cu₂O unstable against CuO and Cu, though the real one is stable.", "Without a U, the gap in r²SCAN+rVV10 of a compound with moments on an open d shell can be several times too narrow.", "r²SCAN+rVV10 can choose the wrong magnetic order, or give one to a crystal that really has none."], "caution": "Some of these results are doubtful; see the notes after them.", "structure": {"cell": {"a": 6.535, "b": 9.108, "c": 10.895, "alpha": 92.36, "beta": 100.63, "gamma": 96.59}, "sites": [["Cu", "1a", 0, 0, 0], ["C", "2i", 0.1649, 0.2867, 0.9172], ["C", "2i", 0.165, 0.309, 0.1127], ["C", "2i", 0.1918, 0.9753, 0.2389], ["C", "2i", 0.2384, 0.0047, 0.3785], ["C", "2i", 0.2422, 0.4292, 0.5166], ["C", "2i", 0.2526, 0.5794, 0.3754], ["C", "2i", 0.2725, 0.5483, 0.8882], ["C", "2i", 0.2896, 0.6174, 0.6939], ["C", "2i", 0.3284, 0.6909, 0.9426], ["C", "2i", 0.3458, 0.7657, 0.7346], ["C", "2i", 0.3652, 0.8008, 0.8618], ["O", "2i", 0.0156, 0.0123, 0.1818], ["O", "2i", 0.3165, 0.9215, 0.1813], ["O", "2i", 0.2925, 0.1238, 0.6857], ["N", "2i", 0.126, 0.2083, 0.0121], ["N", "2i", 0.2238, 0.4278, 0.9601], ["N", "2i", 0.2246, 0.4441, 0.0846], ["N", "2i", 0.2327, 0.4317, 0.3948], ["N", "2i", 0.2531, 0.5101, 0.7681], ["N", "2i", 0.2667, 0.5701, 0.5673], ["N", "2i", 0.2744, 0.6676, 0.477], ["H", "2i", 0.1045, 0.9623, 0.419], ["H", "2i", 0.1608, 0.2475, 0.8218], ["H", "2i", 0.1482, 0.2836, 0.2064], ["H", "2i", 0.2355, 0.3331, 0.5715], ["H", "2i", 0.2526, 0.6216, 0.2841], ["H", "2i", 0.2663, 0.1245, 0.4001], ["H", "2i", 0.2011, 0.0534, 0.7217], ["H", "2i", 0.3382, 0.7157, 0.0416], ["H", "2i", 0.3748, 0.9541, 0.4208], ["H", "2i", 0.3713, 0.8484, 0.6689], ["H", "2i", 0.4107, 0.9147, 0.8981], ["H", "2i", 0.4342, 0.1137, 0.7304]], "relaxed_in": "r²SCAN+rVV10", "starting_structure": "a measured one from the Crystallography Open Database"}, "values": {"curie_temperature_K": null}, "ground_state": {"method": "r²SCAN+rVV10", "program": "dft", "energy_above_hull_meV_per_atom": 224, "magnetic_order": "ferromagnetic", "kind_of_order_is_decided_in_this_method": false}, "notes_on_the_results": {"notes": ["The fit is too poor for any of the figures below to be given as a value. Such a misfit comes from couplings of more than two spins, from orbitals that are filled differently in different orders, or from longer couplings than could be fitted.", "They are fitted to E = −Σ J e·e over pairs of unit vectors, so a positive J favours parallel spins. There are 3 couplings, out to 10.9 Å, which take in those of longer bonds. Of the couplings, 2 are too small to tell from none, and taken as none. The fit misses the energies by 0.02 meV per spin, where those energies span 0.06 meV per spin. The spins are Cu 1.0 μB, by the orders' net moments.", "The chief couplings in meV, each with the first atom's number of such neighbours: Cu–Cu −0.01 (2 at 6.54 Å).", "All of one atom's couplings add up to: Cu −0.02 meV.", "Cooled in UppASD, the model ends in a spiral or canted state, 0.02 meV per spin below this order. In that state the Cu–Cu pairs at 6.54 Å that are parallel in this order have a mean cosine of −1.00. The gain is under twice what the fit misses its own energies by, so it doesn't show which state is really lower.", "In a classical Monte Carlo (UppASD) it is disordered even at a twenty-fifth of the 0.09 K of mean field, so no ordering temperature or magnons are given. Its couplings of over a twentieth of the strongest join the spins only into chains. The Curie–Weiss temperature is −0.09 K for these classical spins.", "The remaining notes are on the crystal's structure and ground state.", "Its volume ends 6% smaller than in the measured structure from which it began. The calculation leaves out thermal and zero-point expansion.", "The magnetic order is undecided, since the lowest states are too close to rank with confidence."]}, "run_times": {"this_property": ["r²SCAN+rVV10 single point, 12 runs (134 atoms, spin-polarised): from 17 s (12 k-points) to 35 s (8 k-points) on 16 vCPUs (AMD EPYC), summing to 5.1 min.", "UppASD, classical Heisenberg Monte Carlo temperature scan with the model's ground state (1 spin and 1 coupling per cell, supercells of some thousands of spins): 15 s on 16 vCPUs (AMD EPYC).", "Together these used 85 vCPU-minutes."]}}